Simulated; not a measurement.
{"formula": "CrBr2", "space_group": "C2/m", "property": "surface energy and band edges", "of": {"face": "(1 0 0)", "termination": "Br, with Cr at 1.05 Å beneath it as cut"}, "method": {"name": "r²SCAN+U+rVV10 (U = 1 eV on Cr) on a slab, with HSE06 for the band edges that are marked so", "program": "dft", "known_error": "Magnets with a gap are untested, and on ten faces of other crystals ionisation energies were on average 0.8 eV too low in r²SCAN and 0.4 eV off in HSE06, and up to 1.7 and 1.1 too low. No slab in those tests had a U."}, "notes": ["The slab was started in the crystal's magnetic order, and no other was tried at the face.", "Layers, chains or molecules can stay where the learned potential left them, with forces under the limit, so the outer atoms' moves are unsure.", "The moments are sizes, for each element's outermost atoms, however deep those lie. Each is within a sphere whose radius is about 0.4 of its atom's shortest bond, so a change in that bond at the face changes the value by that alone.", "The cut breaks 8.8 Cr–Br (3.00 to 3.03 Å) bonds per nm², for the two new faces together.", "In the slab's middle, the orbitals that have a U started from the crystal's own filling. Near its faces they went on from a thinner slab's, which had started from that too. The free atoms were slightly shaken. The outer ions' other fillings weren't searched, and one may lie lower.", "The slab is bare and stoichiometric. A learned potential (PET-OMat) chose its cut and starting positions, from which r²SCAN+U+rVV10 relaxed it, with its middle held. A reconstruction may have been missed.", "The remaining notes are on the crystal's structure and ground state.", "In our tests on five chlorides and bromides, the gap in r²SCAN with a U was up to 1.5 eV too narrow.", "r²SCAN+U+rVV10 can choose the wrong magnetic order, or give one to a crystal that really has none."], "caution": "Some of these results are doubtful; see the notes after them.", "structure": {"cell": {"a": 7.079, "b": 3.64, "c": 6.235, "beta": 94.61}, "sites": [["Cr", "2a", 0, 0, 0], ["Br", "4i", 0.3511, 0, 0.756]], "relaxed_in": "r²SCAN+U+rVV10 (U = 1 eV on Cr)", "starting_structure": "a calculated one from the Materials Project", "slab": {"atoms": 72, "thickness_A": 21.2, "surface_cell": {"a": 7.23, "b": 12.57, "gamma": 90.6}}}, "values": {"surface_energy_J_per_m2": 0.22, "ionisation_energy_eV": 6.01, "electron_affinity_eV": 4.39, "ionisation_energy_hse06_eV": 6.77, "electron_affinity_hse06_eV": 3.6, "gap_at_face_eV": 1.62, "tensile_surface_stress_averaged_over_directions_N_per_m": 0.2, "outer_atoms_move_out_from_slab_middle_A": {"Br": 0.08}, "moment_within_spheres_of_topmost_atoms_μB": {"Cr": 3.54}, "their_moment_within_spheres_in_the_crystal_μB": {"Cr": 3.56}}, "ground_state": {"method": "r²SCAN+U+rVV10", "program": "dft", "energy_above_hull_meV_per_atom": 0, "magnetic_order": "antiferromagnetic"}, "notes_on_the_results": {"notes": ["In HSE06 the crystal and the slab may have their open shells in different states, so its band edges are less sure.", "The remaining notes are on the crystal's structure and ground state.", "The lowest calculated mixture of competing phases rests on the fitted energy of Cr, with which that metal's compounds are usually off by 0.1 eV for each of its atoms, and seldom by over 0.3. Alloys and other metal-rich compounds of Cr are left out in r²SCAN+U+rVV10, and one of them might lower the mixture.", "In its magnetic order, a distortion strains the crystal by up to 0.2% and shifts atoms by up to 0.02 Å, which is averaged out in the structure that is given."]}, "run_times": {"this_property": ["The learned potential PET-OMat, first guess at the structure, which DFT may not use (12 atoms): 13 s on 4 vCPUs (AMD EPYC).", "The learned potential PET-OMat, screening and relaxations of candidate slabs, 3 runs (at most 96 atoms): from 53 s (1 face) to 4.0 min (14 faces) on 16 vCPUs, summing to 6.0 min.", "r²SCAN+U+rVV10 relaxation in a fixed cell, 9 runs (spin-polarised): from 13 s (12 atoms, 42 k-points, 4 steps) to 6.9 min (72 atoms, 6 k-points, cell with vacuum, 5 steps) on 16 vCPUs, summing to 18 min.", "r²SCAN+U+rVV10 single point, 12 runs (spin-polarised): from 8 s (12 atoms, 48 k-points) to 3.6 min (72 atoms, 6 k-points, cell with vacuum) on 16 vCPUs, summing to 13 min.", "r²SCAN+U+rVV10 single point with band energies, 4 runs (spin-polarised): from 11 s (12 atoms, 36 k-points, bands at 1 k-point) to 15 min (72 atoms, 6 k-points, bands at 17 k-points, cell with vacuum) on 16 vCPUs, summing to 26 min.", "HSE06 single point with band energies (12 atoms, 36 k-points, bands at 7 k-points, spin-polarised): 41 s on 16 vCPUs (Intel Xeon).", "HSE06 single point, 3 runs (spin-polarised, cell with vacuum): from 9.4 min (24 atoms, 4 k-points) to 44 min (48 atoms, 2 k-points) on 16 vCPUs (Intel Xeon), summing to 96 min.", "Together these used 43 vCPU-hours.", "These runs were for 3 cuts of its faces together."]}}